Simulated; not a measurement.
{"formula": "Ag2SO4", "space_group": "Fddd", "property": "point defect", "of": {"defect": "Ag vacancy"}, "method": {"name": "r²SCAN supercell at one k-point, searched from several starting structures in PBEsol, corrected for its size, and set against HSE06's band edges", "program": "VASP 6.6.1, with our DFT code for the band edges and the permittivity, and pydefect 0.10.1 for the correction", "known_error": "This sort of defect wasn't checked systematically, but donors' levels deeper than 0.1 eV were 0.4 eV from measured ones on average, and anion vacancies' 0.6 eV, and localised holes were up to 0.8 eV too deep; formation energies were 0.5 eV off for Schottky and Frenkel pairs, nearly all in halides, and a like calculation of neutral oxygen vacancies was 0.8 eV off."}, "notes": ["Charges from +1 to −1 were calculated, in a supercell of 56 atoms whose images lie 10.0 Å apart. There, at one mean-value k-point, away from Γ, VASP relaxed seven defect structures with PBEsol, and then, with r²SCAN, the best at each charge that the defect held. A relaxation stops, often at its first step in the second functional, once it is predicted to gain under 4 meV more in the first or 8 meV in the second, and that gain is counted. One that runs out of steps may have up to 50 meV left. The size correction (after Kumagai and Oba) uses a static permittivity of 6.1 to 15.6 by axis.", "The remaining notes are on the crystal's structure and ground state.", "r²SCAN puts Cu's and Ag's filled d levels too high, so such a compound's gap is typically 0.8 to 1.5 eV too narrow, and can close."], "caution": "Some of these results are doubtful; see the notes after them.", "values": {"host_band_gap_eV": 3.01, "stable_charges": [0, -1], "further_charges_may_be_stable": true, "transition_levels": [{"charges": "0/-1", "above_valence_band_eV": 1.12, "below_conduction_band_eV": 1.89, "kind": "hole localised at the defect"}], "formation_energy_with_fermi_level_at_valence_band_top_eV": {"0": 0.26, "-1": 1.38}, "formation_energy_with_fermi_level_in_mid_gap_eV": -0.12, "growth_for_these_energies": {"favours_the_defect": "most", "chemical_potentials_from_elements_at_0_K_eV": {"Ag": -0.41}, "in_equilibrium_with": ["O₂ gas at 1000 K and 1 bar", "solid Ag₂S₂O₇ from the Materials Project"]}, "opposite_growth": {"chemical_potentials_from_elements_at_0_K_eV": {"Ag": -0.3}, "in_equilibrium_with": ["solid Ag₃SO₄ from our own calculations"], "adds_to_formation_energy_eV": 0.1}, "unpaired_electrons": {"0": 1, "-1": 0}, "capture_of_a_carrier": {"charge_before": 0, "captures": "electron", "zero_phonon_line_eV": 1.89, "relaxation_energy_eV": 1.06, "mean_phonon_energy_meV": 63, "huang_rhys_factor": null, "classical_barrier_to_nonradiative_capture_eV": 0.16, "emission_peak_if_radiative_eV": 0.82, "emission_width_at_300_K_eV": 0.67}}, "structure": {"origin_choice": 2, "cell": {"a": 5.573, "b": 10.963, "c": 12.541}, "sites": [["Ag", "16f", 0.125, 0.4263, 0.125], ["S", "8a", 0.125, 0.125, 0.125], ["O", "32h", 0.0267, 0.2955, 0.4436]], "relaxed_in": "r²SCAN", "starting_structure": "a measured one from the Crystallography Open Database"}, "ground_state": {"method": "r²SCAN", "program": "our DFT code", "energy_above_hull_meV_per_atom": 0, "magnetic_order": "none"}, "notes_on_the_results": {"notes": ["Aligned by the mean electrostatic potential, HSE06's valence-band top lies 0.88 eV below r²SCAN's, and its conduction-band bottom 0.49 eV above r²SCAN's, whose gap is 1.64 eV with the supercell's settings. Unless it is said below, a deep level stays put while those edges move, so its depth changes by that edge's shift.", "At the level (0/−1) the hole is localised on a single Ag (one with 5 O neighbours). Its energy is taken from the orbital that it empties, in the distorted cell with that orbital filled, since r²SCAN would spread it out, and moves with the valence-band top from r²SCAN to HSE06. It isn't known whether the defect can turn positive, since no starting structure put a second hole into the first one's distortion.", "At a charge of −1, its 6 nearest O (at first 2.36 to 2.71 Å away) move about 0.1 Å outwards. At a charge of 0 the defect has the localised hole. 72% of its orbital is on one Ag. The Ag's 5 bonds to O, of 2.37 to 2.59 Å, change by between −0.31 and +0.08 Å.", "At a charge of 0 the defect can capture an electron from the conduction-band bottom, which frees 1.89 eV. The atoms then move, by 7.6 amu^½ Å in mass-weighted distance, and give 1.06 eV to phonons, so the emission peaks at 0.82 eV. Of that relaxation, 0.35 eV is the correction for the cell's size, mostly for the ions' polarisation beyond it. The motion and its forces are only those within the cell. By the forces that set off that motion, the phonons' mean energy is 63 meV, and so the Huang–Rhys factor is 17. That makes the band 0.61 eV wide at half its height in the cold, and 0.67 eV at 300 K. The two states' parabolas cross 0.16 eV up, which is the classical barrier to capture without light. Any error in HSE06's gap passes into these energies. Stiff modes rule the phonons' mean energy, and far softer ones the atoms' motion, so that Huang–Rhys factor can't be trusted. In our tests in GaN, this method's emission peaks were 0.15 to 0.9 eV too low.", "By this method a hole also traps itself in the perfect crystal, by 0.59 eV, so no more than the rest of its depth binds it to the defect.", "O₂ is taken as no richer than at 1000 K and 1 bar, and all else is at 0 K. With the Fermi level less than 1.63 eV below the conduction-band bottom its energy is below zero, so it would form until it had pushed the Fermi level back.", "HSE06 often makes so wide a gap too narrow, by a few tenths of an eV or, in the widest, by over 2 eV, so levels may lie further from one edge or both than is given, and one just inside the true gap may be missed. The edges' error also passes into the formation energies of charged states, and of those with a shallow or localised carrier.", "The remaining notes are on the crystal's structure and ground state.", "Its cell's b ends 7% longer than in the measured structure from which it began, which is beyond the usual error."]}, "run_times": {"this_property": ["Our DFT code, r²SCAN single point (14 atoms, 4×4×4 k-mesh): 10 s on 4 vCPUs (AMD EPYC).", "Our DFT code, HSE06 single point with band energies (14 atoms, 4×4×4 k-mesh, bands at 1 k-point): 40 s on 16 vCPUs (AMD EPYC).", "Our DFT code, r²SCAN single point with band energies (14 atoms, 162 k-points, bands at 4 k-points): 15 s on 4 vCPUs (AMD EPYC).", "Our DFT code, r²SCAN DFPT Γ-point phonons, permittivity and Born charges with their ground state (14 atoms, 96 k-points, further k-points of its own for the field's response): 38 s on 16 vCPUs (AMD EPYC).", "pydefect, finite-size charge corrections, 15 runs: 2 to 3 s each on 4 vCPUs, summing to 39 s.", "Its runs, timed or not, include those on the perfect crystal, and any on an element, but not those behind its hull of competing phases."]}}